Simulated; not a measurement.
{"property": "binding energies and charge levels of a defect pair", "host": "zinc-blende AlAs", "formula": "AlAs", "space_group": "F-43m", "defect": "Be on a site of Al next to a vacancy of Al", "symbol": "Be_Al–v_Al", "method": "The defects' values and the gaps are calculated by DFT, and not measured. The main ones are the hybrid HSE06's, with r²SCAN's beside them where those were obtained. The program is the DFT code (and for some runs version 0.2.0), a plane-wave PAW code, at 420 eV, with one mean-value k-point in each supercell. In every functional the cell is held at r²SCAN's lattice, and the host's sites and the distances between them are r²SCAN's. At each charge r²SCAN relaxed many starts in the small cell (sites, bonds made or broken, spins and random moves), and the best of those in the main cell. HSE06 then relaxed the best few at the charges that might be stable, with further starts where a carrier might settle on one atom. In the main cell the lowest states' energies add r²SCAN's change from that k-point to a 2×2×2 mesh. Charged cells have Kumagai and Oba's correction (Phys. Rev. B 89, 195205), by our own code, with the static permittivity. Band edges are the perfect crystal's in the same functional, a hybrid's from a coarse mesh plus r²SCAN's change to a fine one, and they aren't shifted to the measured gap. As a check of the size, r²SCAN's lowest structures were relaxed again in the large cell. There is no spin–orbit coupling, dispersion term or vibrational energy. Each run's spin is collinear and fixed. Open shells with no net spin were tried only on dangling bonds in a covalent crystal, or where some moments had turned over by themselves. Holes on separate anions were mostly tried only with parallel spins, so their net spin is undecided.", "known_error": "Against 60 measured levels of pairs, most of them in Si and none a deep one in an oxide, this method's HSE06 missed by 0.09 eV on average and by at most 0.42, so close levels or spins may be in the wrong order, and 14 of the 60 came out metastable or at or beyond a band's edge. Against 18 measured binding energies HSE06 missed by 0.21 eV on average and by at most 0.74, nearly always binding too strongly. Other functionals' values weren't checked against measurements. Levels in wide-gap oxides and nitrides are probably less sure, since they move with the share of exact exchange. The large cell moved about 95% of r²SCAN's levels and bindings by 0.09 eV or less, though it tends to move a layered host's further. Searching 61 defects again, with three times the random moves, found a lower state in HSE06 for 5 of them, by 0.2 to 0.5 eV, and at 7 of 183 stable charges.", "definitions": "The two parts are nearest neighbours of their kinds of site, and an interstitial lies beside its partner or on an atom beside it. A binding energy is the separate parts' energy less the pair's, so it's positive where they attract. At a fixed charge the parts share it in the cheapest way that their counted states allow, which may leave a hole (h⁺) or an electron (e⁻) to the crystal. At a given Fermi level each has its own stable charge, and electrons come and go at that level. A neutral defect is the lowest of its neutral state and its charged ones with their carriers given to the crystal, at the band's edge or self-trapped. Each charge has the lowest sites, shape and spin that were found for it, so a level may join states on unlike sites. Levels are thermodynamic. Stable charges, structures and unlabelled values are HSE06's. A level at or just beyond an edge is of a localised state, and may lie inside the real gap, above all where HSE06's is too narrow. Another functional's values are for the same charges, from its own valence band, and may lie outside its own gap. They're left out where no such state was obtained in it, or its lowest isn't counted. A state isn't counted if a carrier has over 30% of its weight spread on the far half of the atoms, so shallow, hydrogen-like levels are missing, and such a donor or acceptor shows as charged across the gap. Nor is one in which the host breaks down at an extreme charge, by joining its anions with more holes than the parts bring or by further atoms leaving their sites, though most that have a milder charge's shape do count, as do most pairs with v_O at +2. Such states weren't searched in full. A state's energy is its cell's less the perfect cell's, with its electrons exchanged at the valence band's top and no reservoir for its atoms. Its nearest atoms are in Å from its middle. An atom's moment is the spin in its share of the cell, which can be a neighbour's dangling bond's. A small v is a vacancy.", "notes_with_values_in_HSE06_unless_they_name_another_method": ["Some of these results are doubtful; see the notes after them."], "band_gap_eV": {"HSE06": 2.09, "r2SCAN": 1.82}, "binding_energies": {"at_fixed_charge": [{"reaction": "Be_Al(-1) + v_Al(+1) → Be_Al–v_Al(0)", "binding_eV": {"HSE06": 1.08, "r2SCAN": 0.75}}, {"reaction": "Be_Al(-1) + v_Al(-1) → Be_Al–v_Al(-2)", "binding_eV": {"HSE06": -0.17, "r2SCAN": -0.18, "r2SCAN_in_the_large_cell": -0.19}}, {"reaction": "Be_Al(-1) + v_Al(-2) → Be_Al–v_Al(-3)", "binding_eV": {"HSE06": -0.44, "r2SCAN": -0.45, "r2SCAN_in_the_large_cell": -0.45}}, {"reaction": "Be_Al(-1) + v_Al(-3) → Be_Al–v_Al(-4)", "binding_eV": {"HSE06": -1.12, "r2SCAN": -1.11, "r2SCAN_in_the_large_cell": -1.1}}], "by_fermi_level_in_HSE06": [{"fermi_level": "the valence band's top", "reaction": "Be_Al(-1) + v_Al(+1) → Be_Al–v_Al(0)", "doubt": "Undecided, since in HSE06 it would move by +1.2 eV with the rearranged states that aren't counted.", "binding_eV": {"HSE06": 1.08}}, {"fermi_level": "mid-gap", "reaction": "Be_Al(-1) + v_Al(-1) → Be_Al–v_Al(-2)", "binding_eV": {"HSE06": -0.17}}, {"fermi_level": "the conduction band's bottom", "reaction": "Be_Al(-1) + v_Al(-3) → Be_Al–v_Al(-4)", "binding_eV": {"HSE06": -1.12}}], "between_neutral_defects_in_HSE06": {"binding_eV": {"HSE06": 1.16}, "with_their_carriers_in_the_crystal": ["Be_Al(-1)"]}, "further_apart_in_r2SCAN": {"charge": -4, "about": "Some pairings beyond nearest neighbours, on the nearest pair's kinds of site, each relaxed once at its spin, with no search. A negative energy means that it's bound more strongly.", "pairings": [{"sites_apart_Å": 5.68, "energy_above_the_nearest_pair_eV": {"r2SCAN": -0.35}}]}}, "stable_charges_in_HSE06": [0, -2, -3, -4], "charge_transition_levels": [{"transition": "(0/-2)", "above_valence_band_eV": {"HSE06": 1.04, "r2SCAN": 0.72, "r2SCAN_in_the_large_cell": 0.71}, "below_conduction_band_in_HSE06_eV": 1.06}, {"transition": "(-2/-3)", "above_valence_band_eV": {"HSE06": 1.32, "r2SCAN": 1.14, "r2SCAN_in_the_large_cell": 1.14}, "below_conduction_band_in_HSE06_eV": 0.77}, {"transition": "(-3/-4)", "above_valence_band_eV": {"HSE06": 2.06, "r2SCAN": 1.85, "r2SCAN_in_the_large_cell": 1.84}, "below_conduction_band_in_HSE06_eV": 0.03}], "levels_of_metastable_charges_between": [{"transition": "(0/-1)", "above_valence_band_eV": {"HSE06": 1.1, "r2SCAN": 0.64}, "below_conduction_band_in_HSE06_eV": 0.99}, {"transition": "(-1/-2)", "above_valence_band_eV": {"HSE06": 0.97, "r2SCAN": 0.8}, "below_conduction_band_in_HSE06_eV": 1.12}], "parts_alone": {"Be_Al": {"stable_charges_in_HSE06": [-1], "charge_transition_levels": []}, "v_Al": {"stable_charges_in_HSE06": [1, 0, -1, -2, -3], "charge_transition_levels": [{"transition": "(+1/0)", "above_valence_band_eV": {"HSE06": 0.08, "r2SCAN": -0.07}, "below_conduction_band_in_HSE06_eV": 2.01}, {"transition": "(0/-1)", "above_valence_band_eV": {"HSE06": 0.74, "r2SCAN": 0.57, "r2SCAN_in_the_large_cell": 0.56}, "below_conduction_band_in_HSE06_eV": 1.35}, {"transition": "(-1/-2)", "above_valence_band_eV": {"HSE06": 1.05, "r2SCAN": 0.87, "r2SCAN_in_the_large_cell": 0.88}, "below_conduction_band_in_HSE06_eV": 1.04}, {"transition": "(-2/-3)", "above_valence_band_eV": {"HSE06": 1.38, "r2SCAN": 1.2, "r2SCAN_in_the_large_cell": 1.19}, "below_conduction_band_in_HSE06_eV": 0.72}]}}, "states": [{"method": "HSE06, with r²SCAN's change to the finer mesh in its energy", "charge": 2, "stable_for_fermi_levels_eV": null, "net_spin_μB": 0, "structure": "One Be lies 0.36 Å from a 4-fold site of Al, with 4 As at 2.17 to 2.51 Å. A 4-fold site of Al is empty, 4.03 Å from the Be. Of the host's other atoms, these have drawn together: As–As from 4.01 to 2.72 Å.", "energy_eV": {"HSE06": 989.417}, "of_which_Kumagai_Oba_correction_eV": 0.23}, {"method": "HSE06, with r²SCAN's change to the finer mesh in its energy", "charge": 1, "stable_for_fermi_levels_eV": null, "net_spin_μB": 1, "structure": "One Be lies 0.40 Å from a 4-fold site of Al, with 4 As at 2.17 to 2.58 Å. A 4-fold site of Al is empty, 3.98 Å from the Be. Of the host's other atoms, these have drawn together: As–As from 4.01 to 2.70 Å. Its largest moments, in μB, are 0.69 on As, 0.66 on As and -0.61 on As. With opposed moments it may be a broken-symmetry stand-in, in which case the true spin state and the gaps to other spins may differ.", "energy_eV": {"HSE06": 988.935}, "of_which_Kumagai_Oba_correction_eV": 0.033}, {"method": "HSE06, with r²SCAN's change to the finer mesh in its energy", "charge": 0, "stable_for_fermi_levels_eV": [0.0, 1.04], "net_spin_μB": 0, "structure": "One As lies between the sites, with 3 As at 2.51 to 3.21 Å and 1 Al at 2.70 Å. One Be lies 0.57 Å from a 4-fold site of Al, with 3 As at 2.21 Å. A 4-fold site of Al is empty, 1.00 Å from the As and 4.49 Å from the Be. A 4-fold site of As is empty, 1.70 Å from the As and 3.03 Å from the Be. The two empty sites are 2.46 Å apart. Those two atoms are 4.12 Å apart.", "energy_eV": {"HSE06": 988.449}, "of_which_Kumagai_Oba_correction_eV": 0, "nearest_atoms": ["As 1.12 -0.27 -0.62", "Be -2.02 0.78 1.83", "As -3.01 1.83 0.15", "As -3.05 -0.88 2.87", "As -0.35 1.77 2.89", "As 2.52 1.66 0.16", "As -0.16 1.84 -2.68", "As 2.55 -1.03 -2.53", "Al 1.48 -2.14 1.29", "Al -1.99 -2.63 -1.62"], "next_state_found": {"method": "HSE06", "higher_by_eV": {"HSE06": 0.35}, "net_spin_μB": 2, "structure": "One Be lies 0.59 Å from a 4-fold site of Al, with 3 As at 2.21 Å. One As lies between the sites, with 1 As at 2.56 Å and 2 Al at 2.66 Å. A 4-fold site of Al is empty, 4.50 Å from the Be and 1.39 Å from the As. A 4-fold site of As is empty, 3.05 Å from the Be and 1.24 Å from the As. The two empty sites are 2.46 Å apart. Those two atoms are 3.97 Å apart. Its largest moments, in μB, are 0.53 on As, 0.53 on As and 0.23 on As."}}, {"method": "HSE06, with r²SCAN's change to the finer mesh in its energy", "charge": -1, "stable_for_fermi_levels_eV": null, "net_spin_μB": 3, "structure": "One Be lies on a 4-fold site of Al, with 4 As at 2.28 to 2.31 Å. A 4-fold site of Al is empty, 4.04 Å from the Be. Its largest moments, in μB, are 0.69 on As, 0.54 on As, 0.54 on As and 0.35 on As.", "energy_eV": {"HSE06": 989.552}, "of_which_Kumagai_Oba_correction_eV": 0.18}, {"method": "HSE06, with r²SCAN's change to the finer mesh in its energy", "charge": -2, "stable_for_fermi_levels_eV": [1.04, 1.32], "net_spin_μB": 2, "structure": "One Be lies on a 4-fold site of Al, with 4 As at 2.27 to 2.31 Å. A 4-fold site of Al is empty, 4.05 Å from the Be. Its largest moments, in μB, are 0.69 on As and 0.63 on As.", "energy_eV": {"HSE06": 990.521}, "of_which_Kumagai_Oba_correction_eV": 0.567, "nearest_atoms": ["Be 1.44 -1.42 0.03", "As -2.73 2.65 -1.30", "As -0.15 2.64 1.28", "As 0.19 -0.20 -1.43", "As 2.73 -0.07 1.33", "As 0.08 -2.75 1.31", "As 2.74 -2.74 -1.36", "As -2.88 -0.02 1.44"], "next_state_found": {"method": "HSE06, with r²SCAN's change to the finer mesh in its energy", "higher_by_eV": {"HSE06": 0.0}, "net_spin_μB": 0, "structure": "One Be lies on a 4-fold site of Al, with 4 As at 2.27 to 2.31 Å. A 4-fold site of Al is empty, 4.05 Å from the Be. Its largest moments, in μB, are 0.69 on As and -0.63 on As. With opposed moments it may be a broken-symmetry stand-in, in which case the true spin state and the gaps to other spins may differ."}}, {"method": "HSE06, with r²SCAN's change to the finer mesh in its energy", "charge": -3, "stable_for_fermi_levels_eV": [1.32, 2.06], "net_spin_μB": 1, "structure": "One Be lies on a 4-fold site of Al, with 4 As at 2.27 to 2.32 Å. A 4-fold site of Al is empty, 4.03 Å from the Be. Its largest moments, in μB, are 0.69 on As.", "energy_eV": {"HSE06": 991.837}, "of_which_Kumagai_Oba_correction_eV": 1.173, "nearest_atoms": ["Be 1.43 0.03 -1.42", "As -2.68 1.23 0.12", "As -0.11 1.24 2.68", "As -2.70 -1.33 2.69", "As 0.19 -1.42 -0.19", "As 2.74 1.33 -0.07", "As 0.07 1.32 -2.74", "As 2.74 -1.36 -2.74"]}, {"method": "HSE06, with r²SCAN's change to the finer mesh in its energy", "charge": -4, "stable_for_fermi_levels_eV": [2.06, 2.09], "net_spin_μB": 0, "structure": "One Be lies on a 4-fold site of Al, with 4 As at 2.25 to 2.33 Å. A 4-fold site of Al is empty, 3.96 Å from the Be.", "energy_eV": {"HSE06": 993.894}, "of_which_Kumagai_Oba_correction_eV": 2.016, "nearest_atoms": ["Be 1.40 -0.04 -1.40", "As -2.67 1.31 0.12", "As -2.68 -1.24 2.68", "As -0.12 1.33 2.68", "As 0.02 -1.16 -0.03", "As 2.77 -1.29 -2.78", "As 2.74 1.37 -0.10", "As 0.10 1.36 -2.74"]}], "search": {"charges_tried": [-6, -5, -4, -3, -2, -1, 0, 1, 2, 3, 4], "r2SCAN_relaxations_in_the_small_cell": 488, "r2SCAN_relaxations_in_the_main_cell": 120, "HSE06_relaxations": 26}, "host_crystal": {"lattice": "relaxed in r²SCAN", "primitive_cell_Å": ["2.8390 -2.8390 0.0000", "-2.8390 0.0000 -2.8389", "2.8390 2.8390 0.0000"], "atoms_Å": ["Al 0.0000 0.0000 0.0000", "As 1.4195 -1.4195 -1.4195"], "static_permittivity_in_r2SCAN_xx_yy_zz": [10.2, 10.2, 10.2], "supercells": {"small": {"atoms": 64, "nearest_image_Å": 11.4}, "main": {"atoms": 216, "nearest_image_Å": 17.0, "matrix": [[-3, -6, -3], [-3, 0, 3], [-3, 0, -3]], "k_point": [0.23, -0.23, -0.25]}, "large": {"atoms": 512, "nearest_image_Å": 22.7}}}, "notes_on_the_results": {"notes_with_values_in_HSE06_unless_they_name_another_method": ["Be_Al–v_Al(0) has more of the host's atoms off their sites than at -4, so its further carriers may be held by the rearranged host as much as by the defect.", "Be_Al–v_Al(-2) has another spin within 0.1 eV, so its spin is undecided.", "In HSE06, for Fermi levels from 0.00 to 1.09 eV, the atoms of Be_Al–v_Al are lowest at the charge +1, by up to 1.19 eV, with an atom on or near another's site. That is taken as another defect and isn't counted, so the charges that are given as stable there are only metastable. There: One As lies on a 4-fold site of Al, with 3 As at 2.49 Å. One Be lies 0.54 Å from a 4-fold site of Al, with 3 As at 2.21 Å. A 4-fold site of As is empty, 2.28 Å from the As and 3.00 Å from the Be. Those two atoms are 4.34 Å apart. Its largest moments, in μB, are 0.32 on Al and 0.27 on Al.", "In r²SCAN, at some Fermi levels, the atoms of Be_Al–v_Al are lower as another defect of charge +2, which isn't counted. There: One As lies on a 4-fold site of Al, with 3 As at 2.49 Å. One Be lies 0.56 Å from a 4-fold site of Al, with 3 As at 2.21 Å. A 4-fold site of As is empty, 2.27 Å from the As and 3.02 Å from the Be. Those two atoms are 4.35 Å apart.", "v_Al(+1) is metastable: in r²SCAN the same atoms are 0.49 eV lower as another defect, which isn't counted and wasn't itself searched. There: One As lies on a 4-fold site of Al, with 3 As at 2.49 Å. A 4-fold site of As is empty, 2.35 Å from the As.", "v_Al(+1) has another spin within 0.1 eV, so its spin is undecided.", "v_Al(0) has another spin within 0.1 eV, so its spin is undecided.", "v_Al(-1) has another spin within 0.1 eV, so its spin is undecided.", "In r²SCAN, at some Fermi levels, the atoms of v_Al are lower as another defect of charge +3, which isn't counted. There: One As lies on a 4-fold site of Al, with 3 As at 2.49 Å. A 4-fold site of As is empty, 2.28 Å from the As."]}, "run_times": ["search of many r²SCAN relaxations, four at a time, in the small cell, 16 runs (63 to 64 atoms): 402 to 2,735 s each on 16 vCPUs (AMD EPYC).", "r²SCAN relaxation, in the main cell, 122 runs: 5 to 19 s each on one H100.", "HSE06 band edges, in the primitive cell (2 atoms): 7 s on 32 vCPUs (AMD EPYC).", "r²SCAN band edges, in the primitive cell, 2 runs (2 atoms): 5 to 24 s each on 32 vCPUs (AMD EPYC).", "HSE06 relaxation, in the main cell, 27 runs: 11 to 82 s each on one H100.", "r²SCAN single point, in the main cell on 2×2×2 k-points, 27 runs: 8 to 19 s each on one H100.", "r²SCAN single point, in the main cell, 12 runs: 4 to 7 s each on one H100.", "r²SCAN relaxation, in the large cell, 5 runs: 11 to 29 s each on one H100."]}